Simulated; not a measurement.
{"formula": "Ba8SbP3Br4", "space_group": "R-3m", "property": "orbital make-up of the electronic states", "method": {"name": "r²SCAN+rVV10, with Löwdin's projections of the states", "program": "our DFT code", "known_error": "In our tests on 61 crystals, our DFT code and VASP agreed within 0.05 eV on a centre and 1 point on a share nine times in ten, but another choice of orbitals often changes a share by 10 to 60% of itself, and typically moves a centre by 0.1 eV, or by 0.3 for an early metal's d and 0.7 for a metal's p."}, "notes": ["Our DFT code projects the states on free atoms' orbitals, made orthogonal by Löwdin's method, and our own script averages over energy, so counts and shares are approximate.", "A shell's centre is the mean energy of the middle 80% of its filled states, over all its element's atoms, and its marks are the means around their 10% and 90% points. Its count includes its share of the bonds, so a formally empty shell has one too.", "Energies are from the valence-band top, and states are counted down to −17 eV. A shell may have gaps between its marks, so its centre is a mean and needn't be a level. Weight in a distant band can pull a mark far out, and the centre too.", "The shares of the highest filled and the lowest empty state are means over any states that are degenerate with them. Those within 0.3 eV can differ, since a flatter band nearby can outweigh that state.", "The rest of the states lies in shells that aren't named, such as most elements' outer s, or in no orbital, as between the atoms. Most metals' empty p shells aren't projected on, so their neighbours' counts and shares take in part of that weight.", "The empty d shell of Ba is projected on for the shares, and not for the counts.", "The d shell of Ba is wide enough to take in part of the neighbours' states, so its weight in the filled states can be too high.", "These states are calculated without spin–orbit coupling, which would split Ba 5p, Br 4p and Sb 5p.", "The remaining notes are on the crystal's structure and ground state.", "The gap in r²SCAN+rVV10 is typically 20 to 30% too narrow, by our tests.", "With spin–orbit coupling a gap in r²SCAN+rVV10 is usually too narrow, so it needn't be nearer the real one than the gap without."], "values": {"filled_shells": {"Ba 5p": {"electrons_per_atom": 6.0, "centre_eV": -12.99, "lower_mark_eV": -13.3, "upper_mark_eV": -12.8}, "Sb 5s": {"electrons_per_atom": 1.8, "centre_eV": -7.19, "lower_mark_eV": -8.2, "upper_mark_eV": -7.2}, "Sb 5p": {"electrons_per_atom": 5.0, "centre_eV": -0.36, "lower_mark_eV": -1.4, "upper_mark_eV": -0.1}, "P 3p": {"electrons_per_atom": 5.0, "centre_eV": -0.49, "lower_mark_eV": -0.9, "upper_mark_eV": -0.2}, "Br 4p": {"electrons_per_atom": 5.8, "centre_eV": -4.25, "lower_mark_eV": -4.7, "upper_mark_eV": -4.0}}, "shares_within_0.3_eV_of_the_valence_band_top_percent": {"P 3p": 43, "Ba 5d": 26, "Sb 5p": 26, "Br 4p": 1, "the rest": 4}, "shares_within_0.3_eV_of_the_conduction_band_bottom_percent": {"Ba 5d": 94, "P 3p": 1, "Br 4p": 1, "the rest": 3}, "shares_of_the_highest_filled_state_percent": {"Sb 5p": 42, "P 3p": 27, "Ba 5d": 25, "Br 4p": 3, "the rest": 3}, "shares_of_the_lowest_empty_state_percent": {"Ba 5d": 97, "the rest": 3}}, "structure": {"cell": {"a": 9.517, "c": 23.322}, "sites": [["Ba", "6c", 0, 0, 0.2613], ["Ba", "18h", 0.1606, 0.8394, 0.5931], ["Sb", "3a", 0, 0, 0], ["P", "9e", 0.5, 0, 0], ["Br", "3b", 0, 0, 0.5], ["Br", "9d", 0.5, 0, 0.5]], "relaxed_in": "r²SCAN+rVV10", "starting_structure": "a calculated one from the Alexandria database"}, "ground_state": {"method": "r²SCAN+rVV10", "program": "our DFT code", "energy_above_hull_meV_per_atom": 20, "magnetic_order": "none"}, "notes_on_the_results": {"notes": ["The highest energy at which Ba 5p holds most of the states is −12.82 eV, and the next band begins 4.90 eV above that."]}, "run_times": {"this_property": ["Our DFT code, r²SCAN+rVV10 single point with density of states, 2 runs (16 atoms, 4×4×4 k-mesh, 7×7×7 k-mesh for the density of states): 31 to 63 s each on 16 vCPUs.", "Of these, the runs added for the analysis of the shells (methods run: r²SCAN+rVV10) used 17 vCPU-minutes.", "Of these, the runs added for the analysis of the band edges (methods run: r²SCAN+rVV10) used 8.3 vCPU-minutes.", "A calculation may also rest on runs that weren't added for it."]}}